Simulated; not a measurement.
{"formula": "ZrSnGe2O7", "space_group": "C2", "property": "electronic permittivity and Born charges", "method": {"name": "HSE06 perturbation theory, with the ions held, on the structure from r²SCAN", "program": "dft", "known_error": "In our tests of HSE06 on 19 crystals without moments, the electronic permittivity was typically 2% from the measured one, and at worst 35% too low."}, "notes": ["The indices and the reflectance, at normal incidence, hold well below the gap and above the vibrations, and the polarisability is by Clausius and Mossotti's relation. A single permittivity is a mean over directions, and the single index and the reflectance follow from the mean electronic permittivity. The principal indices are listed lowest first, and the birefringence is their spread.", "Tensors have x along a and y in the plane of a and b, and a Born tensor is that of the atom at its site's listed position, with a row for each direction of the field. An element's sites are numbered in the structure's order.", "The values leave out spin–orbit coupling.", "The remaining notes are on the crystal's structure and ground state.", "The gap in r²SCAN is typically 20 to 30% too narrow, by our tests."], "caution": "Some of these results are doubtful; see the notes after them.", "structure": {"cell": {"a": 7.2, "b": 8.723, "c": 4.869, "beta": 100.3}, "sites": [["Zr", "2a", 0, 0, 0], ["Sn", "2a", 0, 0.4004, 0], ["Ge", "4c", 0.2196, 0.6837, 0.432], ["O", "2b", 0, 0.6179, 0.5], ["O", "4c", 0.1255, 0.1995, 0.2478], ["O", "4c", 0.1892, 0.849, 0.2248], ["O", "4c", 0.1984, 0.0336, 0.7517]], "relaxed_in": "r²SCAN", "starting_structure": "a calculated one from the Open Quantum Materials Database"}, "values": {"electronic_permittivity": 3.97, "refractive_index": 1.99, "principal_refractive_indices": [1.949, 1.988, 2.041], "birefringence": 0.092, "reflectance_below_the_gap": 0.11, "electronic_polarisability_Å3_per_formula_unit": 17.9, "electronic_permittivity_tensor": [[4.16, 0, 0.04], [0, 3.95, 0], [0.04, 0, 3.8]], "born_charges_e": [{"site": "Zr", "mean": 5.37, "tensor": [[6.13, 0, -0.41], [0, 5.31, 0], [-0.01, 0, 4.69]]}, {"site": "Sn", "mean": 3.41, "tensor": [[3.92, 0, 0.67], [0, 3.51, 0], [0.66, 0, 2.8]]}, {"site": "Ge", "mean": 3.85, "tensor": [[3.77, -0.04, 0.11], [0.03, 3.63, 0.02], [-0.06, -0.05, 4.14]]}, {"site": "O1", "mean": -2.2, "tensor": [[-3.23, 0, 0.54], [0, -1.56, 0], [0.55, 0, -1.81]]}, {"site": "O2", "mean": -2.35, "tensor": [[-1.69, 0.05, -0.9], [0.14, -2.64, 0.25], [-0.94, 0.29, -2.73]]}, {"site": "O3", "mean": -2.39, "tensor": [[-2.35, 0.57, -0.26], [0.62, -2.75, 1.15], [-0.16, 1.04, -2.06]]}, {"site": "O4", "mean": -2.4, "tensor": [[-3.14, -0.19, 0.66], [-0.03, -1.88, 0.84], [0.56, 0.77, -2.19]]}]}, "ground_state": {"method": "r²SCAN", "program": "dft", "energy_above_hull_meV_per_atom": 94, "magnetic_order": "none"}, "notes_on_the_results": {"notes": ["The structure's stability wasn't tested in HSE06. In r²SCAN a vibration at Γ is imaginary, at 41i cm⁻¹."]}, "run_times": {"this_property": ["HSE06 single point (11 atoms, 16 k-points): 24 s on 16 vCPUs (Intel Xeon).", "HSE06 DFPT permittivity and Born charges with their ground state (11 atoms, 16 k-points, further k-points of its own for the field's response): 46 s on 16 vCPUs (Intel Xeon).", "Together these used 19 vCPU-minutes."]}}